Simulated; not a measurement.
{"formula": "MgSn2F6", "space_group": "P2_1/c", "property": "band gap", "method": {"name": "HSE06, without phonons or spin–orbit coupling, but for the values that name the coupling", "program": "dft", "known_error": "In our tests on ten ionic halides to which it gave 4 to 6 eV, HSE06 was 1.1 to 2.6 eV narrower than the measured band gap."}, "notes": ["HSE06's band edges were sought on its k-mesh, at points where the ground state's bands lie at or near their edges, and where its own levels pointed to a narrower gap. So a place that symmetry doesn't fix is usually taken from those bands, and is only rough.", "The change that spin–orbit coupling makes to the gap is from HSE06 made self-consistent with it.", "Coordinates of k are in the reciprocal axes of the conventional cell."], "structure": {"cell": {"a": 5.533, "b": 7.756, "c": 9.393, "beta": 124.01}, "sites": [["Mg", "2a", 0, 0, 0], ["Sn", "4e", 0.2648, 0.1197, 0.7411], ["F", "4e", 0.1799, 0.1169, 0.2239], ["F", "4e", 0.2978, 0.6848, 0.6088], ["F", "4e", 0.2715, 0.1313, 0.9657]], "relaxed_in": "r²SCAN", "starting_structure": "a calculated one from the Alexandria database"}, "values": {"band_gap_eV": 5.23, "gap_type": "indirect", "valence_top_at": "near k = (0, 0.41, 0)", "conduction_bottom_at": "zone-boundary point k = (0.5, 0.5, −0.5)", "least_direct_gap_eV": 5.34, "least_direct_gap_at": "zone-boundary point k = (0.5, 0.5, −0.5)", "band_gap_with_spin_orbit_eV": 5.18, "least_direct_gap_with_spin_orbit_eV": 5.29}, "ground_state": {"method": "r²SCAN", "program": "dft", "energy_above_hull_meV_per_atom": 24, "band_gap_eV": 4.54, "band_gap_with_spin_orbit_eV": 4.49, "magnetic_order": "none"}, "notes_on_the_results": {"notes": ["The remaining notes are on the crystal's structure and ground state.", "An estimate puts this formula's other structure higher. It rests on a stored DFT result in the DFT code's r²SCAN+rVV10, shifted by a fit to the scale of the DFT code's r²SCAN. Only the shift depends on a structure that a learned potential relaxed."]}, "run_times": {"this_property": ["HSE06 single point with band energies, 2 runs (18 atoms): 18 s (12 k-points, bands at 2 k-points) and 26 s (16 k-points, bands at 8 k-points) on 16 vCPUs (AMD EPYC).", "HSE06+SOC single point with band energies (18 atoms, 12 k-points, bands at 2 k-points): 82 s on 32 vCPUs (AMD EPYC).", "Together these used 55 vCPU-minutes."]}}